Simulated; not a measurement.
{"formula": "Ca4ZnTa3N8", "space_group": "R-3m", "property": "orbital make-up of the electronic states", "method": {"name": "r²SCAN, with Löwdin's projections of the states", "program": "our DFT code", "known_error": "In our tests on 61 crystals, our DFT code and VASP agreed within 0.05 eV on a centre and 1 point on a share nine times in ten, but another choice of orbitals often changes a share by 10 to 60% of itself, and typically moves a centre by 0.1 eV, or by 0.3 for an early metal's d and 0.7 for a metal's p."}, "notes": ["Our DFT code projects the states on free atoms' orbitals, made orthogonal by Löwdin's method, and our own script averages over energy, so counts and shares are approximate.", "A shell's centre is the mean energy of the middle 80% of its filled states, over all its element's atoms, and its marks are the means around their 10% and 90% points. Its count includes its share of the bonds, so a formally empty shell has one too.", "What a shell has below the lowest energy that is counted, as in the 2s bands of N, O and F, is left out, so its count can be short.", "In our tests against measurement (in arXiv:1505.05245 and arXiv:2007.11150), r²SCAN put the d states of Zn and Cd 1.6 to 3.2 eV too high.", "Energies are from the Fermi level, and states are counted down to −12 eV, or −17 for Zn 3d. A shell may have gaps between its marks, so its centre is a mean and needn't be a level. Weight in a distant band can pull a mark far out, and the centre too.", "Densities of states are of both spins, and are converged to about 5%, except beside narrow peaks and in dips. Those at the Fermi level are averaged over about 0.1 eV, so beside a steep edge they take in its tail.", "The rest of the states lies in shells that aren't named, such as most elements' outer s, or in no orbital, as between the atoms. Most metals' empty p shells aren't projected on, so their neighbours' counts and shares take in part of that weight.", "The empty d shell of Ca is projected on for the shares, and not for the counts.", "The d shell of Ca is wide enough to take in part of the neighbours' states, so its weight at the Fermi level can be too high.", "These states are calculated without spin–orbit coupling, which would split Ta 5d."], "structure": {"cell": {"a": 6.383, "c": 16.469}, "sites": [["Ca", "3a", 0, 0, 0], ["Ca", "9e", 0.5, 0, 0], ["Zn", "3b", 0, 0, 0.5], ["Ta", "9d", 0.5, 0, 0.5], ["N", "6c", 0, 0, 0.2376], ["N", "18h", 0.1579, 0.8421, 0.097]], "relaxed_in": "r²SCAN", "starting_structure": "a calculated one from the Alexandria database"}, "values": {"filled_shells": {"Zn 3d": {"electrons_per_atom": 10.0, "centre_eV": -6.99, "lower_mark_eV": -7.2, "upper_mark_eV": -5.5}, "Ta 5d": {"electrons_per_atom": 2.8, "centre_eV": -4.84, "lower_mark_eV": -6.5, "upper_mark_eV": -1.9}, "N 2p": {"electrons_per_atom": 4.5, "centre_eV": -4.02, "lower_mark_eV": -6.2, "upper_mark_eV": -2.1}}, "states_at_the_fermi_level_per_eV_per_atom": 0.14, "mean_states_per_eV_per_atom_in_ranges_from_the_fermi_level": {"−1.5 to 0 eV": 0.067, "−0.3 to 0 eV": 0.12, "0 to 0.3 eV": 0.16, "0 to 1.5 eV": 0.21}, "shares_at_the_fermi_level_percent": {"Ta 5d": 50, "Ca 3d": 24, "N 2p": 20, "the rest": 5}, "states_at_the_fermi_level_per_eV_per_atom_of_its_element": {"Ca 3d": 0.13, "Zn 3d": 0.004, "Ta 5d": 0.36, "N 2p": 0.055}}, "ground_state": {"method": "r²SCAN", "program": "our DFT code", "energy_above_hull_meV_per_atom": 72, "magnetic_order": "none"}, "notes_on_the_results": {"notes": ["Within 1.5 eV of the Fermi level the density of states, per eV and atom and averaged over about 0.1 eV, is highest (0.30) at the lower end of that range. Unaveraged, it is under 0.002, as in a gap or a very light band, from about −1.14 to −0.84 eV."]}, "run_times": {"this_property": ["Our DFT code, r²SCAN single point with density of states, 2 runs (16 atoms, 7×7×7 k-mesh, 13×13×13 k-mesh for the density of states): 17 to 34 s each on 16 vCPUs.", "Of these, the runs added for the analysis of the shells (methods run: r²SCAN) used 4.5 vCPU-minutes.", "Of these, the runs added for the analysis of the Fermi level (methods run: r²SCAN) used 9.1 vCPU-minutes.", "A calculation may also rest on runs that weren't added for it."]}}